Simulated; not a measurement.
{"formula": "Au2In3", "space_group": "P6_3/mmc", "property": "Mössbauer parameters", "of": {"nucleus": "197Au"}, "method": {"name": "r²SCAN", "program": "dft", "known_error": "Those of linear gold(I) were 11 to 38% too small, and those of square-planar gold(III) up to 1.9 mm/s off, most of all where the measured one is near zero."}, "notes": ["Spin–orbit coupling is left out, which can move the gradients at and beside Au and In. In our tests it moved some heavy elements' by next to nothing, and Bi's in Bi₂Se₃ by over half.", "The line was fitted to shifts from −1.47 to +2.45 mm/s, so one outside that range may be further off."], "structure": {"cell": {"a": 4.462, "c": 13.434}, "sites": [["Au", "4f", "1/3", "2/3", 0.1454], ["In", "2b", 0, 0, 0.25], ["In", "4f", "1/3", "2/3", 0.5688]], "relaxed_in": "r²SCAN", "starting_structure": "a calculated one from the Alexandria database"}, "values": {"sites": {"Au": {"isomer_shift_mm_per_s": null, "quadrupole_splitting_mm_per_s": -1.33, "Vzz_1e21_V_per_m2": -12.5, "asymmetry": 0, "Vzz_axis": "along c (along its bonds to Au and In)"}}}, "ground_state": {"method": "r²SCAN", "program": "dft", "energy_above_hull_meV_per_atom": 2, "magnetic_order": "none"}, "notes_on_the_results": {"notes": ["The parameters are for atoms at rest. Velocities are for the γ ray of 77.3 keV. The splitting has the sign of eQVzz, for the ground level's tabulated quadrupole moment Q of +547 mb (Stone, IAEA, INDC(NDS)-0833, 2021).", "At Au the isomer shift comes out as +3.44 mm/s.", "By Löwdin's projections in the DFT code, Au's d orbitals hold 9.61 electrons, and dxy + dx²−y² − (dxz + dyz)/2 − dz² is 0.00, with z along the axis of Vzz. These counts move charge from anions to cations, so they compare only between sites with like neighbours, and to about 0.03 electron. A positive imbalance makes Vzz more positive, but uneven p orbitals, which aren't counted, often outweigh it.", "The isomer shift is against a source in Pt, from the density at the nucleus by a straight line that is fitted to the measured shifts of 12 sites. It misses those by nearly a fifth of their range, so the shift isn't given as a value."]}, "run_times": {"this_property": ["r²SCAN single point with electric field gradients (10 atoms, 1,944 k-points): 93 s on 4 vCPUs (Intel Xeon).", "r²SCAN single point with electric field gradients on a coarser k-mesh as a check (10 atoms, 980 k-points): 25 s on 4 vCPUs (Intel Xeon).", "r²SCAN single point (10 atoms, 484 k-points): 24 s on 4 vCPUs (AMD EPYC).", "Together these used 9.5 vCPU-minutes."]}}